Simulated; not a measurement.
{"formula": "WO3", "space_group": "P-42_1m", "property": "lattice thermal conductivity", "of": {"temperature_K": 300}, "method": {"name": "harmonic phonons by finite displacements in r²SCAN", "program": "Our DFT code for the forces and phonopy 4.13 for the interpolation, with our own scripts for the force constants and sums", "known_error": "In our tests of r²SCAN, 11 of 136 crystals with a measured structure had an imaginary mode, and in 7 crystals whose lowest mode was at 20i to 73i cm⁻¹, VASP's lay within 9 cm⁻¹ of it."}, "notes": ["The values leave out spin–orbit coupling.", "The remaining notes are on the crystal's structure and ground state.", "The gap in r²SCAN is typically 20 to 30% too narrow, by our tests."], "caution": "Some of these results are doubtful; see the notes after them.", "structure": {"cell": {"a": 7.563, "c": 3.901}, "sites": [["W", "4e", 0.2309, 0.7309, 0.0599], ["O", "4e", 0.2437, 0.7437, 0.5093], ["O", "8f", 0.0057, 0.2509, 0.005]], "relaxed_in": "r²SCAN", "starting_structure": "a calculated one from the Materials Project"}, "values": {"conductivity_W_per_m_K": null}, "ground_state": {"method": "r²SCAN", "program": "our DFT code", "energy_above_hull_meV_per_atom": 0, "magnetic_order": "none"}, "notes_on_the_results": {"notes": ["No conductivity was calculated, since the Boltzmann equation needs every phonon to be real.", "There are imaginary modes at 3 of the 6 wavevectors that were calculated. The lowest calculated mode is 59i cm⁻¹ at Z. It has 99% of its kinetic energy on O, and moves the atoms mostly perpendicular to c. O moves furthest. So the crystal would distort at 0 K, unless zero-point motion prevents it. Heat can make such a structure stable, which harmonic phonons can't show."]}, "run_times": {"this_property": ["Our DFT code, r²SCAN single point (16 atoms, 96 k-points): 11 s on 4 vCPUs (AMD EPYC).", "Our DFT code, r²SCAN single point, 61 runs: from 6 s (16 atoms, 96 k-points) to 23 s (32 atoms, 48 k-points) on 16 vCPUs (AMD EPYC), summing to 16 min.", "Our DFT code, r²SCAN DFPT permittivity and Born charges with their ground state (16 atoms, 72 k-points, further k-points of its own for the field's response): 33 s on 16 vCPUs (AMD EPYC).", "phonopy, phonon spectrum and thermal properties from given force constants (16 atoms): 4 s on 4 vCPUs (Intel Xeon).", "phonopy, phonon density of states from given force constants (16 atoms): 2 s on 4 vCPUs (Intel Xeon).", "Together these used 4.3 vCPU-hours."]}}